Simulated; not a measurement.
{"formula": "Sr2GaSnSe5", "space_group": "Cmc2_1", "property": "relaxed structure and formation energy", "method": {"name": "r²SCAN+rVV10", "program": "dft"}, "notes": ["The values with spin–orbit coupling rest on a further run, with no atom moved. All the others leave it out.", "The hull is built from a list of measured and predicted phases of these elements, in the same method. Most of those were relaxed by a learned potential and then loosely by DFT, which in a few left the potential's cell as it was.", "The states at the Fermi level are averaged over about 0.1 eV.", "A label such as Sr1 counts that element's sites, in the structure's order.", "Our list of phases has no other structure of this formula, so none was compared."], "structure": {"cell": {"a": 4.073, "b": 18.525, "c": 12.642}, "sites": [["Sr", "4a", 0, 0.112, 0], ["Sr", "4a", 0, 0.124, 0.3643], ["Ga", "4a", 0, 0.4403, 0.2458], ["Sn", "4a", 0, 0.2136, 0.6527], ["Se", "4a", 0, 0.0428, 0.6383], ["Se", "4a", 0, 0.2833, 1.002], ["Se", "4a", 0, 0.3153, 0.3109], ["Se", "4a", 0, 0.3562, 0.6793], ["Se", "4a", 0, 0.498, 0.9095]], "relaxed_in": "r²SCAN+rVV10", "before_relaxation": {"source": "a calculated one from the Alexandria database", "space_group": "Cmc2_1", "cell": {"a": 4.104, "b": 18.999, "c": 12.748}, "sites": [["Sr", "4a", 0, 0.1113, 0], ["Sr", "4a", 0, 0.1218, 0.3653], ["Ga", "4a", 0, 0.4394, 0.2406], ["Sn", "4a", 0, 0.2155, 0.6502], ["Se", "4a", 0, 0.0437, 0.6315], ["Se", "4a", 0, 0.2807, 0.9972], ["Se", "4a", 0, 0.3168, 0.3083], ["Se", "4a", 0, 0.3564, 0.6793], ["Se", "4a", 0, 0.4995, 0.9054]]}}, "values": {"formation_energy_eV_per_atom": -1.366, "energy_above_hull_meV_per_atom": 37, "cohesive_energy_eV_per_atom": 4.02, "band_gap_eV": 0.0, "states_at_fermi_level_per_eV_per_atom": 0.39, "unenhanced_sommerfeld_coefficient_mJ_per_K2_per_mol_of_atoms": 0.92, "density_g_per_cm3": 5.28, "volume_Å3_per_atom": 26.5, "magnetic_order": "none", "formation_energy_with_spin_orbit_eV_per_atom": -1.363, "band_gap_with_spin_orbit_eV": 0.0, "states_at_fermi_level_with_spin_orbit_per_eV_per_atom": 0.39, "dimensions_of_bonding": 3, "is_polar": true, "nearest_neighbours_Å": {"Ga–Se": 2.36, "Sn–Se": 2.66, "Sr–Se": 3.1}, "neighbours": {"Sr1": "8 Se at 3.10 to 3.42 Å", "Sr2": "8 Se (6 at 3.10 to 3.18 and 2 at 3.61 to 3.78 Å) [1 more Se at 4.21 Å]", "Ga": "4 Se (1 at 2.36, 1 at 2.46 and 2 at 2.47 Å) [GaSe₄ tetrahedron, angles 99 to 115°]", "Sn": "6 Se at 2.66 to 3.17 Å [SnSe₆ octahedron, uneven bonds, angles 82 to 96°]", "Se1": "2 Ga at 2.47 Å (111° apart), 1 Sn at 3.17 Å and 2 Sr at 3.36 and 3.78 Å", "Se2": "2 Sn at 2.79 Å (94° apart) and 3 Sr (1 at 3.17 and 2 at 3.18 Å)", "Se3": "1 Ga at 2.46 Å, 2 Sn at 2.90 Å and 3 Sr (2 at 3.42 and 1 at 3.61 Å)", "Se4": "1 Sn at 2.66 Å and 4 Sr (2 at 3.10 and 2 at 3.12 Å)", "Se5": "1 Ga at 2.36 Å and 4 Sr (2 at 3.10 and 2 at 3.15 Å)"}, "shortest_distances_of_other_pairs_Å": {"Ga–Sn": 3.7, "Sr–Ga": 3.93}, "lowest_mixture_of_other_formulas": [{"formula": "SrGa2Se4", "space_group": "Fddd", "share_of_atoms": 0.389, "formation_energy_eV_per_atom": -1.235, "structure_is_from": "OQMD"}, {"formula": "SrSe", "space_group": "Fm-3m", "share_of_atoms": 0.333, "formation_energy_eV_per_atom": -2.388, "structure_is_from": "the Materials Project"}, {"formula": "SnSe2", "space_group": "P-3m1", "share_of_atoms": 0.167, "formation_energy_eV_per_atom": -0.443, "structure_is_from": "the Materials Project"}, {"formula": "SnSe", "space_group": "Pnma", "share_of_atoms": 0.111, "formation_energy_eV_per_atom": -0.478, "structure_is_from": "the Materials Project"}], "energy_above_that_mixture_meV_per_atom": 37}, "notes_on_the_results": {"notes": ["DFT reaches this structure both by itself and after a learned potential has taken the relaxation's first steps. No distortion of lower symmetry was looked for, except any that an order of spins or orbitals brings, so the crystal may be unstable against one.", "Through its 8 Se, Sr1 shares faces with 3 Sr, edges with 3 Sr, 2 Ga and 3 Sn, and corners with 4 Sr, 2 Ga and 3 Sn. Through its 8 Se, Sr2 shares faces with 3 Sr and 1 Sn, edges with 3 Sr and 2 Sn, and corners with 4 Sr, 5 Ga and 2 Sn. Through its 4 Se, Ga shares edges with 2 Sr and 2 Sn, and corners with 7 Sr and 2 Ga (Ga–Se–Ga 111°). Through its 6 Se, Sn shares a face with 1 Sr, edges with 5 Sr, 2 Ga and 2 Sn, and corners with 5 Sr.", "The formation energy is relative to fcc Sr (ferromagnetic in r²SCAN+rVV10, unlike the real metal; the moments lower that metal by about 8 meV per Sr atom), α-Ga, grey Sn and trigonal Se.", "No lower state came from starting with parallel or opposed spins. The first, coarse run had moments, which died in the relaxation."], "on_the_method": {"known_error": "On compounds with a large volume per atom in our tests, it missed measured formation enthalpies by 0.06 eV per atom and volumes by 1.7% on average. Its competing phases and elements may have used any of our builds. Put on one zero, their energies agreed within 0.13 meV per atom in nine of ten, but about one magnetic run in fifty ended in another state."}}, "run_times": {"relaxation_and_ground_state": ["The learned potential PET-MAD, first guess at the structure, which DFT may not use (18 atoms): 14 s on 4 vCPUs (AMD EPYC).", "r²SCAN+rVV10 single point, 2 runs (18 atoms, 20 k-points, spin-polarised): 35 to 51 s each on 4 vCPUs (AMD EPYC).", "r²SCAN+rVV10 single point, 8 runs: from 13 s (18 atoms, 80 k-points, light settings) to 46 s (36 atoms, 40 k-points, spin-polarised, light settings) on 16 vCPUs (AMD EPYC), summing to 4.3 min.", "r²SCAN+rVV10 relaxation, 4 runs (18 atoms, spin-polarised): from 32 s (40 k-points, 6 steps) to 2.7 min (80 k-points, 11 steps) on 16 vCPUs (AMD EPYC), summing to 5.8 min.", "r²SCAN+rVV10 single point with band energies (18 atoms, 120 k-points, bands at 118 k-points): 45 s on 16 vCPUs (AMD EPYC).", "r²SCAN+rVV10 single point with density of states (18 atoms, 81 k-points, 648-point k-mesh for the density of states): 37 s on 16 vCPUs (AMD EPYC).", "r²SCAN+rVV10+SOC single point with density of states (18 atoms, 81 k-points, 648-point k-mesh for the density of states): 2.2 min on 16 vCPUs (AMD EPYC).", "Together these used 3.8 vCPU-hours."]}}